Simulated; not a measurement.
{"formula": "YNbO4", "space_group": "I4_1/a", "property": "effective masses", "method": {"name": "r²SCAN without spin–orbit coupling or phonons, as the bare bands' conductivity masses, averaged over each edge's carriers at 300 K", "program": "The DFT code and BoltzTraP2 26.3.1", "known_error": "We have no test on bands as narrow as its electrons', whose masses depend strongly on the functional, and whose real carriers often hop as small polarons, while in our tests the holes' masses of nine semiconductors were 13% off HSE06's."}, "notes": ["A carrier's mass is the harmonic mean over directions.", "The distance to the next band is the least at one k-point, among the states within 0.1 eV of the edge.", "Coordinates of k are in the reciprocal axes of the conventional cell.", "The remaining notes are on the crystal's structure and ground state.", "A measured crystal that otherwise matches it is reported with a distortion to a lower symmetry, which the calculated one lacks.", "In a wide-gap oxide of Ti, V, Nb, Ta, Mo or W, the gap in r²SCAN is typically 0 to 15% below the measured edge of absorption, by our tests."], "structure": {"origin_choice": 2, "cell": {"a": 5.198, "c": 10.983}, "sites": [["Y", "4a", 0, 0.25, 0.125], ["Nb", "4b", 0, 0.25, 0.625], ["O", "16f", 0.1774, 0, 0.2853]], "relaxed_in": "r²SCAN", "starting_structure": "a calculated one from the Materials Project"}, "values": {"electron_mass_mₑ": 3.1, "electron_masses_by_direction_mₑ": {"in the ab plane": 2.1, "along c": 28}, "electron_density_of_states_mass_mₑ": 9.3, "effective_density_of_conduction_states_at_300_K_per_cm3": 7.2e+20, "conduction_bottom_at": "near k = (0.55, 0.42, 0.07)", "distance_to_the_next_conduction_band_eV": 0.0, "hole_mass_mₑ": 2.8, "hole_masses_by_direction_mₑ": {"in the ab plane": 2.5, "along c": 4.1}, "hole_density_of_states_mass_mₑ": 5.5, "effective_density_of_valence_states_at_300_K_per_cm3": 3.2e+20, "valence_top_at": "zone-boundary point k = (0, 0, 1)", "distance_to_the_next_valence_band_eV": 0.0}, "ground_state": {"method": "r²SCAN", "program": "dft", "energy_above_hull_meV_per_atom": 0, "magnetic_order": "none"}, "notes_on_the_results": {"notes": ["Two bands meet at the valence top."]}, "run_times": {"this_property": ["r²SCAN single point with band energies, 3 runs (12 atoms, 75 k-points): from 4 s (bands at 1 k-point) to 19 s (bands at 74 k-points) on 4 vCPUs, summing to 42 s.", "r²SCAN single point with band energies, 4 runs (12 atoms, 75 k-points): from 6 s (bands at 262 k-points) to 9 s (bands at 297 k-points) on 16 vCPUs (AMD EPYC), summing to 30 s.", "BoltzTraP2, band interpolation and Boltzmann transport (12 atoms, 6 bands, 660 irreducible k-points): 38 s on 4 vCPUs (AMD EPYC).", "Together these used 13 vCPU-minutes."]}}